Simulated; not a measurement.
{"formula": "HfCoNiPt", "space_group": "Pmmm", "property": "electric field gradients and quadrupole couplings", "method": {"name": "r²SCAN", "program": "our DFT code", "known_error": "These runs use our DFT code's usual PAW data, as the ground state did."}, "notes": ["The gradients are for atoms at rest. Vzz is the tensor's principal value of largest size. A coupling is the size of eQVzz/h, for the isotope's tabulated quadrupole moment Q (Stone, IAEA, INDC(NDS)-0833, 2021).", "Spin–orbit coupling is left out, which can move the gradients at and beside Hf and Pt. In our tests it moved some heavy elements' by next to nothing, and Bi's in Bi₂Se₃ by over half.", "We haven't compared a gradient at Pt with measurement, so the known error doesn't cover it.", "The gradients are those of the magnetic state, whose order, uneven filling of the orbitals or slight distortion can give a site a gradient or an asymmetry that the structure's symmetry forbids. Where it makes a site's atoms differ, the largest is given. An NQR line leaves out the hyperfine field of that order, which would split it.", "The remaining notes are on the crystal's structure and ground state.", "r²SCAN puts the magnetic metals Cr, Fe and Co too low in energy beside many of their compounds, so one that has been made can seem unstable, most of all where that element is among its competing phases.", "r²SCAN can give a metal moments that are too large, or that the real one lacks, and can choose the wrong order."], "caution": "Some of these results are doubtful; see the notes after them.", "structure": {"cell": {"a": 3.726, "b": 3.802, "c": 3.907}, "sites": [["Hf", "1a", 0, 0, 0], ["Co", "1f", 0.5, 0.5, 0], ["Ni", "1d", 0.5, 0, 0.5], ["Pt", "1g", 0, 0.5, 0.5]], "relaxed_in": "r²SCAN", "starting_structure": "a calculated one from the Alexandria database"}, "values": {"sites": {"Hf": {"Vzz_1e21_V_per_m2": 6.02, "asymmetry": 0.09, "isotope": "177Hf", "quadrupole_coupling_size_MHz": 490, "highest_NQR_line_MHz": 105}, "Co": {"Vzz_1e21_V_per_m2": -3.38, "asymmetry": 0.52, "isotope": "59Co", "quadrupole_coupling_size_MHz": 34.3, "highest_NQR_line_MHz": 7.15}, "Ni": {"Vzz_1e21_V_per_m2": 0.13, "asymmetry": 0.81, "isotope": "61Ni", "quadrupole_coupling_size_MHz": 0.524, "highest_NQR_line_MHz": 0.289}, "Pt": {"Vzz_1e21_V_per_m2": 8.05, "asymmetry": 0.82, "Vzz_axis": "along b"}}}, "ground_state": {"method": "r²SCAN", "program": "our DFT code", "energy_above_hull_meV_per_atom": 66, "magnetic_order": "ferromagnetic"}, "notes_on_the_results": {"notes": ["By Löwdin's projections in our DFT code, Pt's d orbitals hold 8.93 electrons, and dxy + dx²−y² − (dxz + dyz)/2 − dz² is +0.02, with z along the axis of Vzz. These counts move charge from anions to cations, so they compare only between sites with like neighbours, and to about 0.03 electron. A positive imbalance makes Vzz more positive, but uneven p orbitals, which aren't counted, often outweigh it.", "The gradient at Pt is what is left of large parts that cancel.", "The gradient at Ni is less sure than the known error says. In our repeats of gradients over 0.3 × 10²¹ V/m² that passed our other checks, our DFT code's and VASP's sizes differed by over a quarter at 17 of 48 sites of Ni, against 4% of the sites of most other elements.", "At Hf, Co and Ni, a coarser mesh of k-points may change the gradient by up to a quarter, or by 0.04 × 10²¹ V/m² where it is small.", "Where the asymmetry is near 1, Vzz's sign and axis say little."]}, "run_times": {"this_property": ["Our DFT code, r²SCAN single point with electric field gradients (4 atoms, 17,640 k-points, spin-polarised): 3.5 min on 16 vCPUs (Intel Xeon).", "Our DFT code, r²SCAN single point with electric field gradients on a coarser k-mesh as a check (4 atoms, 6,776 k-points, spin-polarised): 50 s on 16 vCPUs (Intel Xeon).", "Our DFT code, r²SCAN single point (4 atoms, 3,744 k-points, spin-polarised): 51 s on 16 vCPUs (AMD EPYC).", "Together these used 84 vCPU-minutes."]}}